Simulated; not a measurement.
{"film": "amorphous In–Ga–Zn oxide (In:Ga:Zn = 10:1:1)", "defect": "one H in an oxygen vacancy", "method": "Plane-wave PAW DFT in VASP 6.6.1, with the potentials In_d, Ga_d_GW, Zn, O and H, at 450 eV, in a periodic amorphous cell of about 72 metal atoms, made self-consistent at the one k-point (¼, ¼, ¼). Each run begins with a rough one in PBEsol, which in a charged cell gives a BRMIX warning, as it starts from neutral atoms. Every run is a single point at a structure that r²SCAN relaxed in our DFT code, in a cell that a learned potential had quenched. A defect's structure is a minimum from a search about one site. It needn't be the lowest there, nor its charge the stable one. The cell has one defect for about 100 O, and a uniform background cancels any charge. Its O are matched to the perfect film's by the least movement, which also names any vacant site, and a distance from the defect is from the nearest of that site and its H. r²SCAN and LAK are meta-GGAs, and HSE06 is a screened hybrid. A shift is a core electron's binding energy, as XPS sees it, less its element's mean in the perfect cell. An initial-state shift has no hole, and is that of the depth of r²SCAN's 1s level, for the metals too. A shift with the hole comes from the cost in total energy of taking an electron from one atom's O 1s, In 3d, Ga 2p or Zn 2p shell and out of the cell, while the valence electrons relax, without spin, and the atoms and the other core electrons are held. That cost less the 1s level's depth is set against its mean over eight O, or two atoms of that metal, drawn at random from the perfect cell, and the difference is added to the initial-state shift. A defect's cell is aligned with the perfect one on the levels of the half of the atoms that lie furthest from the defect. The atoms described are any hydroxyl's O, the nearest metal to any H on metal and, where electrons are trapped, the nearby metal or pair of metals whose spheres gain most s electrons in r²SCAN. Beside an H, those must also match the metals that hold the electrons in our DFT code. If that leaves no O or no metal, the most changed one is added, which is that within 4 Å whose 1s level the defect moves most, up or down. In, Ga and Zn count as bonded to O within 2.65, 2.35 and 2.5 Å, and to H within 2.45, 2.2 and 2.25, and H to O within 1.3.", "film's_making": "The film is modelled by 7 cubic, periodic and stoichiometric cells of 177 atoms, with no surface and no hydrogen of their own. A learned potential cooled each from a melt, at 30 K/ps from 1,900 to 700 K, at no pressure. Most compositions were cooled more slowly, but those like this one then tend to crystallise. 1 more of this film's cells was dropped for beginning to crystallise. r²SCAN relaxed the cells to zero pressure, though a cube keeps a shear stress of about 1 GPa, and aged them: it put a vacancy (neutral, and +2) or a proton at each O, or a hydride beside each metal atom, relaxed, undid that and relaxed again, and kept any form that was over 0.04 eV lower with no O–O or metal–metal bond. A wider search can still find lower ones. A sputtered or ALD film isn't made so, and its structure may differ.", "known_errors": "An initial-state shift can have the wrong sign beside a defect: in our first 450 or so defects, r²SCAN's hole added 0.4 to 1.0 eV at a hydroxyl, and took 0.3 to 1.0 eV from a metal with trapped electrons, 0.2 ± 0.1 from a hydride's metal and 0.1 ± 0.2 from an O beside a vacancy. Beside a charged defect that was alone, with no free carriers, the shifts would be roughly 0.2 eV higher for each positive charge and lower for each negative one, which can be 100% of them, and that isn't added. The few drawn atoms leave the zero of the shifts with a hole unsure by about 0.04 eV, or 8% of a shift of 0.5 eV. In five defects' cells, a cutoff of 600 eV or four k-points moved r²SCAN's shifts by at most 0.01 eV, or 2% of their mean size. Between gases, such shifts were within about 5% of those of PySCF with all electrons, though each metal had only two or three gases. No larger cell was tried, and no second code has repeated a film.", "lab_check": "Against hydroxyls' measured O 1s shifts in eight crystalline hydroxides and oxyhydroxides, r²SCAN's were 14% (0.16 eV) off on average, mostly too small, which passes our bar of 25%. LAK's and HSE06's were 12% off. In amorphous InGaZnO₄, ZnGa₂O₄ and ZnAl₂O₄, seven separations of O 1s from a metal's line, less the same in that metal's own oxide, were 92% (0.23 eV) off in r²SCAN, which misses that bar, though the sources themselves scatter by 0.1 to 0.3 eV. The shifts of metal–metal bonds in GaSe and InSe had the right sign and were 33% too small, but are too few for a test. No shift at a vacancy or a hydride was checked.", "series": "XPS shifts: single H atoms in oxygen vacancies in amorphous In–Ga–Zn oxide (In:Ga:Zn = 10:1:1)", "cell": {"name": "cell 5, site 167", "atoms_with_no_defect": "In60 Ga6 Zn6 O105", "side_Å": 13.35, "film's_density_g/cm³": 6.57}, "charge": "+1", "hydrogen_is": "H on metal", "metals_about_the_vacant_site_in_the_perfect_film": "In3Zn", "atoms_within_4_Å_of_the_defect_or_described_below,_by_their_numbers_in_this_cell,_xyz_in_Å": "the vacant site: 0.01 -0.35 0.90; H 176: 0.00 0.00 0.00; In 32: 0.02 -1.53 -1.07; In 6: -1.23 1.43 0.65; O 172: -0.57 -2.73 0.72; O 121: -1.12 1.12 2.67; Zn 69: 2.15 -0.63 2.59; In 7: -1.32 -2.02 2.62; O 93: 0.52 2.82 0.27; O 108: -2.83 0.48 -0.32; O 81: -1.15 -0.76 -2.69; O 110: 2.01 -1.92 -1.52; O 86: 2.57 -2.24 1.61; O 99: 1.19 0.91 -2.93; Zn 67: -2.39 0.77 -2.18; O 117: -2.99 -1.08 2.13; O 145: 0.47 -2.42 3.56; O 87: 3.13 0.81 1.82; O 106: 1.40 0.34 4.07; Zn 70: 2.29 2.43 1.14; In 21: 1.18 -3.87 1.94; O 100: -1.57 2.38 -2.66; In 11: 0.26 2.12 3.96; O 139: -2.10 3.36 0.36", "atoms": [{"line": "O 1s of atom 106", "is": "the most changed O within 4 Å", "neighbours_(and_how_many_O_each_metal_has)": "Zn at 1.93 Å (3 O), In at 2.03 Å (5 O), In at 2.11 Å (5 O)", "from_the_defect_Å": 3.52, "in_the_perfect_film": "Zn at 1.99 Å (4 O), In at 2.03 Å (5 O), In at 2.08 Å (5 O)", "moved_from_there_Å": 0.42, "initial-state_shift_in_r²SCAN_eV": 0.25, "of_which_the_change_from_the_perfect_film_eV": 0.5, "shift_with_the_hole_eV": {"r²SCAN": 0.28, "LAK": 0.28, "HSE06": 0.28}}, {"line": "In 3d of atom 32", "is": "the nearest metal to an H on metal", "neighbours": "O at 2.08, 2.14, 2.24 and 2.28 Å; H at 1.87 Å; nearest metal In at 3.12 Å", "from_the_defect_Å": 1.87, "in_the_perfect_film": "O at 2.07, 2.08, 2.13, 2.19 and 2.56 Å; nearest metal In at 3.29 Å", "moved_from_there_Å": 0.17, "initial-state_shift_in_r²SCAN_eV": 0.84, "of_which_the_change_from_the_perfect_film_eV": 0.18, "shift_with_the_hole_eV": {"r²SCAN": 0.56, "LAK": 0.58, "HSE06": 0.6}}], "other_atoms_within_4_Å": {"columns": "the atom (and its neighbours), its distance from the defect in Å, its initial-state shift in r²SCAN, and the change in that from the perfect film, in eV", "rows": ["In 6 (4 O and 1 H, was 5 O) 2.00 0.37 0.29", "O 172 (In4) 2.46 0.68 0.04", "O 121 (In3) 2.57 0.11 0.37", "Zn 69 (3 O, was 4 O) 2.74 0.70 0.76", "In 7 (5 O) 2.75 0.35 0.17", "O 93 (In3Zn) 2.88 0.24 0.01", "O 108 (In2Zn) 2.88 -0.43 0.06", "O 81 (In3Zn) 3.02 0.23 0.19", "O 110 (In4) 3.17 0.20 -0.06", "O 86 (In3Zn) 3.25 0.39 0.19", "O 99 (In2Ga) 3.29 0.10 -0.07", "Zn 67 (4 O, was 5 O) 3.32 -0.26 0.10", "O 117 (In3) 3.32 -0.42 0.03", "O 145 (In3Zn) 3.40 0.69 0.19", "O 87 (InZn3) 3.45 -0.07 0.04", "Zn 70 (4 O) 3.53 0.20 -0.13", "In 21 (6 O) 3.84 0.30 0.11", "O 100 (In2Zn, was In3Zn) 3.90 -0.16 -0.29", "In 11 (5 O) 3.94 0.02 0.04", "O 139 (In3) 3.98 -0.04 0.00"]}, "initial-state_shifts_in_r²SCAN_of_the_cell's_104_O": {"mean_change_from_the_perfect_film_of_the_14_within_4_Å_eV": 0.09, "greatest_eV": {"here": 0.8, "at_the_same_sites_in_the_perfect_film": 0.67}, "number_over_+0.8_eV": {"here": 0, "at_the_same_sites_in_the_perfect_film": 0}}, "rough_addition_to_the_shifts_beside_the_defect_if_it_were_alone,_with_no_background_or_free_carriers,_as_a_point_charge_in_the_film's_calculated_static_permittivity_eV": 0.17, "mean_seconds_for_one_hole_on_16_vCPUs,_with_the_last_two_starting_from_r²SCAN's_orbitals": {"the start in PBEsol": 252, "r²SCAN": 528, "LAK": 421, "HSE06": 2648}, "run_times": ["r²SCAN ground state, with core levels and field gradients, in VASP, 2 runs (177 atoms): 831 to 963 s each on 16 vCPUs (AMD EPYC).", "single points with a core hole in r²SCAN, then LAK, then HSE06, in VASP, 2 runs (177 atoms): 3,568 to 4,135 s each on 16 vCPUs (Intel Xeon).", "LAK ground state, with core levels and field gradients, in VASP (177 atoms): 917 s on 16 vCPUs (Intel Xeon).", "HSE06 ground state, with core levels and field gradients, in VASP (177 atoms): 3,901 s on 16 vCPUs (AMD EPYC)."]}